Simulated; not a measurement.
{"formula": "RbHgSbSe3", "space_group": "P2_1/c", "property": "refractive index and optical absorption", "method": {"name": "r²SCAN+rVV10 by independent particles, moved to HSE06's gap, without excitons, local fields, phonons or spin–orbit coupling", "program": "dft", "known_error": "In our tests on 54 crystals with direct gaps over 1.2 eV, it missed the refractive index measured below the gap by 3% on average, while Abbe numbers were about a quarter too high, and absorption near the edge was often only half the measured."}, "notes": ["Local fields, which are strong in a molecule or a molecular ion, would lower the index most along its bonds, and can halve the birefringence. If p, d or f levels of Hg and Sb form a band edge, spin–orbit coupling mixes them, which can shrink the spread between polarisations.", "The onsets share the error of HSE06's gap. In our tests on 150 semiconductors to which it gave 1 to 4 eV, HSE06 missed the measured gap by 0.3 eV on average, and was up to about 1 eV too narrow in ionic ones.", "The remaining notes are on the crystal's structure and ground state.", "The gap in r²SCAN+rVV10 is typically 20 to 30% too narrow, by our tests."], "caution": "Some of these results are doubtful; see the notes after them.", "structure": {"cell": {"a": 7.716, "b": 11.276, "c": 8.885, "beta": 106.77}, "sites": [["Rb", "4e", 0.0083, 0.2364, 0.3786], ["Hg", "4e", 0.411, 0.7488, 0.4779], ["Sb", "4e", 0.4367, 0.0014, 0.2334], ["Se", "4e", 0.2241, 0.5504, 0.4558], ["Se", "4e", 0.2233, 0.5519, 0.9044], ["Se", "4e", 0.3647, 0.2295, 0.2165]], "relaxed_in": "r²SCAN+rVV10", "starting_structure": "a measured one from the Crystallography Open Database"}, "values": {"refractive_index_at_long_wavelengths": 2.67, "electronic_permittivity": 7.14, "refractive_index_at_589_nm": 3.04, "refractive_index_at_589_nm_by_polarisation": {"nearly perpendicular to the bc plane": 2.79, "at 4° from c": 3.07, "along b": 3.24}, "birefringence_at_long_wavelengths": 0.302, "birefringence_at_589_nm": 0.451, "abbe_number": null, "onset_of_direct_absorption_at_1_per_μm_eV": 2.32, "onset_above_band_gap_eV": 0.54, "onset_of_direct_absorption_at_10_per_μm_eV": 2.7, "direct_absorption_at_589_nm_per_μm": 0, "efficiency_of_an_ideal_solar_cell_0.5_μm_thick_by_direct_absorption_percent": 12.2}, "measured": ["The measured optical gap is about 1.7 eV, at an unstated temperature, by diffuse reflectance, taken here to be of the form with space group P2_1/c (Chen et al., 1999).", "A measured optical gap includes the effect of vibrations, which usually narrow it, by as much as 1 eV in the widest gaps. The exciton's binding lowers it too, and only some calculations include that. It can lie above a calculated one where the gap is indirect or forbidden, or where it is read from a Tauc plot, which depends on the kind of transition that is assumed."], "ground_state": {"method": "r²SCAN+rVV10", "program": "dft", "energy_above_hull_meV_per_atom": 0, "magnetic_order": "none"}, "notes_on_the_results": {"notes": ["Every transition is moved up by 0.56 eV, which makes the least direct gap 2.21 eV, as in HSE06. The band gap in HSE06 is 1.78 eV, and without phonons nothing is absorbed between the two.", "The transition across r²SCAN+rVV10's least direct gap, at Γ, is allowed: its Kane energy 2|p|²/m is 1.22 eV, as a mean over polarisations.", "Some polarisation reaches 1 per μm at 2.23 eV, and at 2.38 eV all of them do, a spread of 0.15 eV. The first polarisation lies at 27° from c and the last at 45° from a, 89° apart.", "Up to 9 eV, the mean ε₂, smoothed by 0.1 eV, has peaks of 13 at 4.3 eV and 7.4 at 7.2 eV.", "The mean index rises by 0.4454 from 656 to 486 nm, for an Abbe number of 4.6, which doesn't count, since the crystal absorbs at or near those wavelengths.", "Sunlight (AM1.5G) offers 20.3 mA/cm² above the band gap of 1.78 eV, of which a film 500 nm thick on a mirror, with no reflection at its front, absorbs 9.1 by direct transitions. With only the radiative loss of a perfect absorber with that gap, a film's efficiency would be 12.2%. With so indirect a gap a real film also absorbs with a phonon's help, as silicon does, and could be far more efficient.", "Spin–orbit coupling, which is left out, narrows the least direct gap by 0.07 eV, and may move the onsets by as much."]}, "run_times": {"this_property": ["HSE06 single point with band energies (24 atoms, 20 k-points, bands at 6 k-points): 51 s on 32 vCPUs (AMD EPYC).", "r²SCAN+rVV10 single point with independent-particle optics (24 atoms, 24 k-points, 313 bands, k·p interpolation between the k-points): 83 s on 16 vCPUs (AMD EPYC).", "r²SCAN+rVV10 single point with independent-particle optics (24 atoms, 24 k-points, 1 k-point for the optics, 46 empty bands): 38 s on 16 vCPUs (AMD EPYC).", "Together these used 59 vCPU-minutes."]}}